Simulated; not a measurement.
{"formula": "Ca2AuSi", "space_group": "P2_1/m", "property": "optical response and colour of a metal", "method": {"name": "r²SCAN", "program": "dft", "known_error": "In our tests on 21 metals, its reflectance near 633 nm missed the measured one by 4 percentage points in the median, but by 19 to 28 in copper, TiN and AuAl₂, and in an earlier test by 38 in VN."}, "notes": ["The spectrum is that of independent particles, without local fields or spin–orbit coupling. The free electrons' damping isn't calculated, but taken as 0.1 eV. The transitions between bands are smeared by 0.1 eV, and their lifetimes, which would smooth peaks and dips, are left out.", "A reflectance is a flat surface's at normal incidence, and the colour is that of its mirror reflection in daylight. They and ε are means over polarisations. The film is free-standing and has that mean ε, and the sunlight is AM1.5G. The sphere is far smaller than the wavelength, and a value for a range is a mean over photon energy. The dip is the lowest clear local minimum from 390 to 750 nm, and its place is only rough.", "r²SCAN puts the filled d bands of Au too high, so any transitions from them begin too low, in a true metal by some tenths of an eV.", "The lowest plasmon is taken as the first energy at which ε₁ rises through zero with an ε₂ under 2, or under 5 if that zero is sharp. The strongest peak of energy loss can lie far higher. Over 8 eV ε₁ often grazes zero, so the plasmon can be many eV wide, and another zero could have counted. Its energy hasn't been tested against measurement."], "values": {"unscreened_plasma_energy_of_free_electrons_eV": 2.64, "least_unscreened_plasma_energy_over_polarisations_eV": 1.65, "polarisation_of_plasmon_and_onset": "in the direction in which the crystal conducts best", "lowest_plasmon_eV": 11.77, "interband_onset_eV": null, "reflectance_percent": {"450 nm": 38, "550 nm": 53, "633 nm": 57, "650 nm": 57}, "permittivity_at_633_nm": {"ε1": -3.7, "ε2": 15}, "dip_in_reflectance": {"wavelength_nm": 400, "reflectance_percent": 36}, "interband_ε2": {"0.5 eV": 9.8, "0.75 eV": 12, "1 eV": 19, "1.25 eV": 22, "1.5 eV": 25, "2 eV": 14, "3 eV": 8.4, "5 eV": 5.1}, "plasmonic_quality_−ε1/ε2_at_633_nm": 0.25, "colour_CIELAB": {"L*": 77, "a*": -1, "b*": 15, "C*": 15}, "sunlight_absorbed_by_an_opaque_piece_percent": 50, "daylight_through_a_10_nm_film_percent": 38, "width_of_hyperbolic_range_eV": 0.12, "absorption_of_a_small_sphere_in_water_um2_per_um3": {"400 to 700 nm": 25, "700 to 1350 nm": 4.8}, "mean_interband_ε2_from_800_to_2500_nm": 18}, "structure": {"cell": {"a": 5.732, "b": 4.428, "c": 8.282, "beta": 108.17}, "sites": [["Ca", "2e", 0.2121, 0.25, 0.4223], ["Ca", "2e", 0.7188, 0.25, 0.9331], ["Au", "2e", 0.1669, 0.25, 0.7784], ["Si", "2e", 0.653, 0.25, 0.285]], "relaxed_in": "r²SCAN", "starting_structure": "a calculated one from the Alexandria database"}, "ground_state": {"method": "r²SCAN", "program": "dft", "energy_above_hull_meV_per_atom": 62, "magnetic_order": "none"}, "notes_on_the_results": {"notes": ["The free electrons' plasma energy is 2.64 eV (3.6 along b, 2.3 at 7° from a and 1.6 nearly perpendicular to the ab plane). The plasmon is given for light polarised in the direction in which the crystal conducts best. That polarisation's ε₁ first rises through zero at 0.81 eV, but with an ε₂ of 19 that is too damped to count as a plasmon. The lowest zero that is sharp, or has little loss, is the plasmon at 11.77 eV.", "Up to 8 eV, the mean ε₂ of the transitions between bands has local peaks of 25 at 1.4 eV and 5.9 at 5.6 eV. For light polarised in the direction in which the crystal conducts best, the ε₂ of the transitions between bands is already over 1 at 0.3 eV, the lowest energy that is looked at, so no onset is given. A clear window, in which it stays under 1 just above the plasmon, is looked for only where the plasmon lies under 5 eV.", "At 633 nm, by axis, ε is −9.3 + 12i at 42° from c, −7.4 + 16i along b and 5.4 + 16i at 23° from a. Depending on the polarisation, the reflectance runs from 45 to 65%, a contrast of 20 points.", "Between 0.5 and 5 eV, a small sphere of it in water absorbs with its most prominent peak at 4.34 eV, where its cross-section for each volume is 66 μm² per μm³ and ε is −0.85 + 3.9i for the polarisation that absorbs most. The sphere's plasmon needs ε₁ near −3.5 and a small ε₂.", "From 0.46 eV to 0.58 eV the crystal is hyperbolic: ε₁ is negative for one polarisation and positive for another, and in both larger in size than ε₂. The loss matters least at 0.50 eV, where ε is −36 + 25i along b and 14 + 9.1i at 41° from c. Its lower end is set by the positive ε₁, and just beyond it ε is 10 + 11i at 40° from c. Its upper end is set by the negative ε₁, and just beyond it ε is −18 + 19i along b."]}, "run_times": {"this_property": ["r²SCAN single point with independent-particle optics (8 atoms, 288 k-points, 144-point k-mesh for the optics, 120 bands, k·p interpolation between the k-points): 2.0 min on 4 vCPUs (Intel Xeon)."]}}